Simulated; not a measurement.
{"formula": "Ca2Cu4GeSi3", "space_group": "P-4m2", "property": "Bader charges", "method": {"name": "r²SCAN, with Bader's analysis of the density", "program": "our DFT code", "known_error": "In our tests on over 100 crystals, our DFT code's and VASP's mean charges of an element differed by 0.01 e in the median, and by about 0.3 e at most, in perchlorates, where our DFT code's match a calculation with all the electrons."}, "notes": ["Sites are numbered by element in the order of the structure's list, and are given only where an element's atoms differ by 0.05 e or more.", "A Bader charge is not an oxidation state: in a salt it's usually smaller, and in an alloy it also counts how the atoms share the space.", "Our own script averages the atoms' charges, and gives any maximum of the density on a bond between two like atoms of a non-metal or metalloid to those atoms.", "Electrons between the atoms, as in an electride, count as an atom's unless the density has a maximum there."], "structure": {"cell": {"a": 4.037, "c": 10.03}, "sites": [["Ca", "2g", 0, 0.5, 0.2444], ["Cu", "1a", 0, 0, 0], ["Cu", "1b", 0.5, 0.5, 0], ["Cu", "2g", 0, 0.5, 0.6376], ["Ge", "1c", 0.5, 0.5, 0.5], ["Si", "1d", 0, 0, 0.5], ["Si", "2g", 0, 0.5, 0.8724]], "relaxed_in": "r²SCAN", "starting_structure": "a calculated one from the Alexandria database"}, "values": {"mean_charges_e": {"Ca": 1.39, "Cu": -0.4, "Ge": -0.25, "Si": -0.32}, "charges_of_unlike_sites_e": {"Cu1": -0.32, "Cu2": -0.32, "Cu3": -0.47, "Si1": -0.18, "Si2": -0.38}, "mean_basin_volumes_Å3": {"Ca": 13.0, "Cu": 15.5, "Ge": 18.8, "Si": 18.8}}, "ground_state": {"method": "r²SCAN", "program": "our DFT code", "energy_above_hull_meV_per_atom": 64, "magnetic_order": "none"}, "run_times": {"this_property": ["Our DFT code, r²SCAN single point with Bader charges (10 atoms, 576 k-points): 68 s on 4 vCPUs (Intel Xeon)."]}}